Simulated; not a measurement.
{"formula": "C4H16Cl2N2O10", "space_group": "P2_1/c", "property": "spin–orbit splittings at the band edges", "method": {"name": "r²SCAN with spin–orbit coupling", "program": "dft", "known_error": "In our tests on 11 semiconductors with no atom heavier than tellurium, r²SCAN's split-off energies were typically 5% under the measured ones (in Carrier and Wei, arXiv:cond-mat/0403409), while its gaps are usually too narrow, and its spin splittings have had only one test against measurement (Sakano et al., arXiv:1205.3005)."}, "notes": ["The bands, and so the gap, were made self-consistent with spin–orbit coupling, with no atom moved.", "The crystal has an inversion, which with time reversal keeps every level twofold, so no band's spins are split.", "The remaining notes are on the crystal's structure and ground state.", "In a crystal of molecules, the gap in r²SCAN+rVV10 was typically 35 to 45% narrower than by G₀W₀ in our tests."], "structure": {"cell": {"a": 6.994, "b": 6.368, "c": 14.493, "beta": 114.81}, "sites": [["C", "4e", 0.1509, 0.05, 0.4594], ["C", "4e", 0.2024, 0.602, 0.0464], ["H", "4e", 0.0635, 0.2094, 0.0301], ["H", "4e", 0.0423, 0.6844, 0.5956], ["H", "4e", 0.0803, 0.5279, 0.8858], ["H", "4e", 0.1488, 0.1123, 0.1993], ["H", "4e", 0.27, 0.5222, 0.1197], ["H", "4e", 0.2911, 0.1338, 0.4656], ["H", "4e", 0.311, 0.7221, 0.0443], ["H", "4e", 0.3471, 0.0556, 0.18], ["O", "4e", 0.0806, 0.6809, 0.261], ["O", "4e", 0.1945, 0.069, 0.1476], ["O", "4e", 0.2527, 0.5133, 0.4206], ["O", "4e", 0.3779, 0.0364, 0.7935], ["O", "4e", 0.4201, 0.7069, 0.8753], ["N", "4e", 0.0047, 0.7068, 0.0378], ["Cl", "4e", 0.2837, 0.6131, 0.3384]], "relaxed_in": "r²SCAN+rVV10", "starting_structure": "a measured one from the Crystallography Open Database"}, "values": {"r²SCAN_gap_without_the_coupling_eV": 6.59, "r²SCAN_gap_with_the_coupling_eV": 6.59, "valence_top_at": "Γ", "conduction_bottom_at": "Γ", "valence_spin_splitting_meV": 0, "valence_spin_splitting_coefficient_α_eV_Å": 0, "conduction_spin_splitting_meV": 0, "conduction_spin_splitting_coefficient_α_eV_Å": 0}, "ground_state": {"method": "r²SCAN+rVV10", "program": "dft", "energy_above_hull_meV_per_atom": 584, "magnetic_order": "none"}, "notes_on_the_results": {"notes": ["Without the coupling, neither edge is a threefold level that lies clear of the other bands, so no split-off energy is given.", "The remaining notes are on the crystal's structure and ground state.", "Its volume ends 7% smaller than in the measured structure from which it began. The calculation leaves out thermal and zero-point expansion."]}, "run_times": {"this_property": ["r²SCAN single point, 2 runs (68 atoms): 8 s (18 k-points) and 33 s (64 k-points) on 16 vCPUs (Intel Xeon).", "r²SCAN single point with band energies, 2 runs (68 atoms, 18 k-points): 13 s (bands at 5 k-points) and 44 s (bands at 57 k-points) on 16 vCPUs (Intel Xeon).", "r²SCAN+SOC single point with band energies (68 atoms, 18 k-points, with a search for the band edges over many further k-points): 49 s on 16 vCPUs (Intel Xeon).", "Together these used 39 vCPU-minutes."]}}